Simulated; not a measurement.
{"material": "PdH on AlGaN₂(0001)", "family": "contacts to nitride semiconductors", "design": {"semiconductor": "AlGaN2", "face": "(0001)", "contact": "PdH"}, "name": "PdH on AlGaN₂(0001)", "semiconductor": "AlGaN2", "semiconductor_face": "(0001)", "contact": "PdH", "contact_structure": "relaxed from COD 1539199", "contact_space_group": "Fm-3m", "spin": "none, so any magnetic order is left out", "terminating_element": null, "segregated_element": null, "method": "Periodic cells of alternating semiconductor and contact, each with two interfaces and its own orientation of the contact, which takes the strain. The learned potential PET-MAD chose each cell's endings and arrangement. Our DFT code then relaxed all but the semiconductor's middle in r²SCAN (PAW, 480 eV). A barrier joins r²SCAN's Fermi level to the bulk's HSE06 band edges through the electrostatic potential in that middle, with spin–orbit coupling in the valence edge. It is the named face's, and the interface energy is the mean of that face's and the opposite one's. The interface energy is against the bulk semiconductor and the strained contact, whose strain energy is the learned potential's, at the chemical potentials given, which are in the middle of any range that is left free, and against the pure element for any added atoms. That with no reservoir has each cell at the potentials that favour it least, of those that the two crystals allow with the difference between the two mixed elements held as given. A relaxation has settled once its forces are under 0.12 eV/Å and the next step promises under 0.03 eV, or once they are under 0.35 eV/Å and two steps have gained under 0.03 eV.", "check_against_measurements": {"summary": "This method failed its comparison with measurements on such contacts. Against published electron barriers of 13 contacts on GaN and AlN, it was 1.16 eV off (root mean square), though studies of n-type and p-type layers differ by more than that among themselves. Within one study, the difference between two contacts was 1.00 eV off, which is worse than the 0.42 eV of predicting none. AlGaN₂, BN, most compounds and interface energies are unchecked. That comparison came before the search was made to favour stoichiometric faces, and a rerun of most of its cases was still worse than predicting none. The calculated gaps of GaN and AlN are 3.15 and 5.61 eV, against a measured 3.43 (Liu et al., MRS Proceedings) and 6.02 (Physical Review B 82, 075208, 2010). So these values are this method's, and aren't known to be a real contact's.", "properties": {}}, "notes": ["across this face the ordered alloy is a stack of pure planes, and each face is tried with only three of its four endings, so which parent compound's layer the contact meets, and a surplus of up to a plane, needn't be a preference", "on this polar face the barrier is rough, as the potential's slope in the semiconductor's middle is followed in a straight line to the face", "every interface is clean and at 0 K; the search lets the outer 3 to 4 Å of each crystal mix, which for a reactive metal can take up most or all of the contact, as that may be only 11 Å thick", "the search is short and can miss the lowest arrangement, and the barriers have no image lowering or band bending", "the k-mesh is shifted to leave out the zone's centre, so states at a band's very edge aren't sampled; a negative barrier means that the Fermi level lies in the band, and its size is rough", "VASP supplied the band edges' small steps from the k-mesh to the true extrema, and the spin–orbit shift", "the two mixed elements' chemical potentials differ as the energies of formation of AlN and GaN do, or as nearly as the contact allows", "in choosing the cells, any more or less N than a stoichiometric face has was priced at whichever end of the semiconductor's range of chemical potentials favours it least", "AlGaN₂ is an ordered crystal, which stands for the alloy with equal parts", "the search could add or remove outer atoms, so the element that meets the contact needn't be the one that usually ends this face"], "electron_barrier_eV": 2.44, "hole_barrier_eV": 1.74, "hse06_band_gap_eV": 4.18, "interface_energy_J_per_m2": 0.28, "interface_energy_with_no_reservoir_J_per_m2": 0.28, "values_are": "means over the cells", "cells_without_a_result": 0, "barrier_standard_error_eV": 0.19, "barrier_standard_error_is": "from the 0.27 eV by which such a contact's cells usually scatter", "chemical_potentials_against_the_elements_eV": {"Al": -2.6, "Ga": -0.65, "N": -0.65, "Pd": -0.07, "H": -0.07}, "cells": [{"contact_face": "(111)", "contact_strains_percent": [-4.3, -4.3], "area_angstrom2": 60.0, "formula": "H45Al28Ga35N63Pd45", "electron_barrier_eV": 2.42, "hole_barrier_eV": 1.76, "interface_energy_J_per_m2": 0.29, "rough_electron_barrier_at_the_opposite_face_eV": -0.34, "k_mesh": [4, 4, 1], "largest_force_eV_per_angstrom": 0.115, "relaxation_settled": true, "thickest_mixed_layer_angstrom": 0.0, "contact_atoms": 90, "contact_atoms_over_3.6_angstrom_from_the_semiconductors": 59, "structure_from_the_learned_potential": {"lattice_angstrom": [[-1.573, 8.172, 0.0], [-6.291, -5.448, 0.0], [-0.14, 3.264, 36.845]], "species": ["H", "H", "H", "H", "H", "Pd", "Pd", "Pd", "Pd", "Pd", "Pd", "Pd", "Pd", "Pd", "H", "H", "H", "H", "H", "H", "H", "H", "H", "H", "H", "H", "H", "N", "N", "N", "N", "N", "N", "N", "Ga", "Ga", "Ga", "Ga", "Ga", "Ga", "Ga", "N", "N", "N", "N", "N", "N", "N", "Al", "Al", "Al", "Al", "Al", "Al", "Al", "N", "N", "N", "N", "N", "N", "N", "Ga", "Ga", "Ga", "Ga", "Ga", "Ga", "Ga", "N", "N", "N", "N", "N", "N", "N", "Al", "Al", "Al", "Al", "Al", "Al", "Al", "N", "N", "N", "N", "N", "N", "N", "Ga", "Ga", "Ga", "Ga", "Ga", "Ga", "Ga", "N", "N", "N", "N", "N", "N", "N", "Al", "Al", "Al", "Al", "Al", "Al", "Al", "N", "N", "N", "N", "N", "N", "N", "Ga", "Ga", "Ga", "Ga", "Ga", "Ga", "Ga", "N", "N", "N", "N", "N", "N", "N", "Al", "Al", "Al", "Al", "Al", "Al", "Al", "N", "N", "N", "N", "N", "N", "N", "Ga", "Ga", "Ga", "Ga", "Ga", "Ga", "Ga", "H", "Pd", "Pd", "Pd", "Pd", "Pd", "Pd", "Pd", "Pd", "Pd", "H", "H", "H", "H", "H", "H", "H", "H", "Pd", "Pd", "Pd", "Pd", "Pd", "Pd", "Pd", "Pd", "Pd", "H", "H", "H", "H", "H", "H", "H", "H", "H", "Pd", "Pd", "Pd", "Pd", "Pd", "Pd", "Pd", "Pd", "Pd", "H", "H", "H", "H", "H", "H", "H", "H", "H", "Pd", "Pd", "Pd", "Pd", "Pd", "Pd", "Pd", "Pd", "Pd"], "cartesian_positions_angstrom": [[-1.542, 0.146, -14.858], [-3.079, 5.455, -15.079], [-2.491, 2.789, -15.078], [-6.252, -0.858, -14.983], [-6.761, 1.886, -14.936], [-4.166, -3.199, -14.119], [-5.19, 2.256, -14.093], [-6.751, -2.307, -14.003], [-3.151, 4.048, -14.007], [-4.674, -0.474, -14.1], [-2.09, -1.381, -13.974], [-6.228, -5.014, -13.975], [-7.3, 0.411, -13.993], [-2.598, 1.334, -13.93], [-6.077, 3.524, -13.176], [-1.573, 4.312, -13.179], [-3.774, -1.752, -13.19], [-2.083, 6.999, -13.16], [-4.274, 1.006, -13.166], [-0.977, 1.665, -13.13], [-6.277, -0.006, -11.539], [-4.728, -2.73, -11.531], [-4.707, 2.718, -11.527], [-3.144, 5.458, -11.533], [-3.136, -0.009, -11.522], [-1.583, 2.72, -11.513], [-7.865, 2.718, -11.512], [-6.288, -0.001, -10.508], [-4.726, -2.728, -10.5], [-3.149, 5.447, -10.503], [-4.715, 2.723, -10.496], [-3.14, -0.004, -10.492], [-1.578, 2.722, -10.484], [-1.572, 8.168, -10.482], [-4.718, -0.911, -9.863], [-3.147, 1.812, -9.852], [-4.722, 4.54, -9.862], [-1.573, 4.542, -9.864], [-6.287, 1.813, -9.86], [-1.572, -0.913, -9.852], [-6.294, -3.634, -9.853], [-4.718, -0.909, -7.925], [-3.146, 1.814, -7.918], [-4.718, 4.539, -7.925], [-6.29, 1.814, -7.923], [-1.572, 4.542, -7.925], [-1.572, -0.91, -7.917], [-6.29, -3.632, -7.917], [-3.146, -0.002, -7.304], [-1.573, 2.725, -7.306], [-6.29, -0.001, -7.306], [-4.717, -2.724, -7.306], [-4.719, 2.723, -7.306], [0.001, -0.001, -7.304], [-3.146, 5.446, -7.305], [-4.718, -2.724, -5.437], [-6.292, 0.0, -5.436], [-3.147, 0.0, -5.435], [-4.72, 2.725, -5.436], [-0.0, 0.0, -5.435], [-1.574, 2.725, -5.437], [-3.146, 5.448, -5.436], [-6.291, -3.631, -4.748], [-1.573, 4.541, -4.747], [-4.719, -0.908, -4.747], [-6.291, 1.816, -4.747], [-1.573, -0.907, -4.747], [-3.146, 1.817, -4.748], [-4.719, 4.541, -4.747], [-6.291, -3.632, -2.798], [-1.573, 4.54, -2.798], [-4.718, -0.908, -2.798], [-6.291, 1.816, -2.798], [-1.573, -0.908, -2.798], [-3.145, 1.816, -2.798], [-4.718, 4.54, -2.798], [-4.718, -2.724, -2.226], [-6.291, 0.0, -2.226], [-3.145, 0.0, -2.226], [-4.718, 2.724, -2.226], [0.0, 0.0, -2.226], [-1.573, 2.724, -2.226], [-3.145, 5.448, -2.226], [-4.718, -2.724, -0.334], [-6.291, 0.0, -0.334], [-3.145, 0.0, -0.334], [-4.718, 2.724, -0.334], [0.0, 0.0, -0.334], [-1.573, 2.724, -0.334], [-3.145, 5.448, -0.334], [-6.291, -3.632, 0.334], [-1.573, 4.54, 0.334], [-4.718, -0.908, 0.334], [-6.291, 1.816, 0.334], [-1.573, -0.908, 0.334], [-3.145, 1.816, 0.334], [-4.718, 4.54, 0.334], [-6.291, -3.632, 2.3], [-1.573, 4.54, 2.3], [-4.718, -0.908, 2.3], [-6.291, 1.816, 2.3], [-1.573, -0.908, 2.3], [-3.145, 1.816, 2.3], [-4.718, 4.54, 2.3], [-4.718, -2.724, 2.872], [-6.291, 0.0, 2.872], [-3.145, 0.0, 2.872], [-4.718, 2.724, 2.872], [0.0, 0.0, 2.872], [-1.573, 2.724, 2.872], [-3.145, 5.448, 2.872], [-4.72, -2.723, 4.768], [-6.292, 0.001, 4.768], [-3.147, 0.001, 4.767], [-4.72, 2.724, 4.766], [-0.001, 0.001, 4.767], [-1.574, 2.725, 4.768], [-3.146, 5.449, 4.767], [-6.292, -3.631, 5.43], [-1.573, 4.541, 5.43], [-4.718, -0.907, 5.43], [-6.292, 1.818, 5.429], [-1.573, -0.907, 5.427], [-3.147, 1.817, 5.428], [-4.719, 4.54, 5.427], [-4.718, 4.539, 7.391], [-6.291, 1.818, 7.396], [-1.573, -0.907, 7.393], [-3.146, 1.817, 7.394], [-6.29, -3.634, 7.398], [-4.717, -0.906, 7.399], [-1.572, 4.54, 7.398], [-6.291, 0.004, 7.961], [-3.149, 5.451, 7.955], [-1.574, 2.722, 7.961], [-4.715, -2.726, 7.959], [-0.001, -0.004, 7.962], [-4.718, 2.725, 7.964], [-3.141, 0.004, 7.96], [-6.294, 0.007, 9.864], [-4.72, 2.726, 9.864], [-3.151, 5.451, 9.856], [-1.574, 2.72, 9.866], [-4.714, -2.725, 9.861], [-0.006, -0.005, 9.871], [-3.141, 0.003, 9.867], [-1.588, 4.541, 10.519], [-4.714, -0.9, 10.526], [-6.28, -3.639, 10.535], [-6.292, 1.823, 10.568], [-3.151, 1.82, 10.569], [-4.713, 4.539, 10.575], [-1.579, -0.913, 10.588], [-6.302, -1.712, 12.247], [-3.176, 3.146, 12.834], [-3.729, 5.844, 12.798], [-5.835, 4.053, 12.84], [-1.604, 7.656, 12.809], [-2.656, 0.404, 12.806], [-5.269, 1.276, 12.866], [-1.11, 4.942, 12.952], [-0.564, 2.202, 12.959], [-4.737, -1.408, 12.97], [-4.78, 2.846, 13.68], [-1.602, -0.865, 13.739], [-5.812, -4.432, 14.315], [-2.305, 1.849, 13.861], [-6.829, 1.183, 13.943], [-2.607, 4.65, 14.373], [-4.236, 0.064, 14.413], [-3.705, -2.637, 14.381], [-4.197, 4.345, 15.31], [-2.104, 6.158, 15.312], [-1.058, 0.71, 15.331], [-6.308, 2.523, 15.271], [-3.665, 1.61, 15.313], [-3.151, -1.11, 15.315], [-1.583, 3.436, 15.451], [-5.249, -2.925, 15.434], [-5.776, -0.196, 15.459], [-3.752, 5.788, 16.887], [-5.86, 4.005, 16.801], [-3.197, 3.062, 16.718], [-1.624, 7.636, 16.842], [-5.35, 1.267, 16.764], [-2.726, 0.388, 16.86], [-1.143, 4.866, 16.641], [-5.014, -1.429, 16.622], [-0.713, 2.092, 16.538], [-4.77, 2.8, 17.725], [-6.872, 0.992, 17.816], [-4.239, 0.079, 17.888], [-2.668, 4.627, 17.85], [-6.335, -1.731, 17.914], [-3.716, -2.642, 17.875], [-2.145, 1.893, 17.829], [-5.82, -4.46, 17.817], [-1.631, -0.828, 17.756], [-4.322, 4.276, 19.421], [-6.458, 2.461, 19.327], [-3.818, 1.608, 19.398], [-2.236, 6.041, 19.352], [-5.924, -0.28, 19.464], [-3.406, -1.185, 19.222], [-1.724, 3.406, 19.372], [-5.435, -2.922, 19.298], [-1.193, 0.69, 19.377], [-5.373, 1.278, 20.337], [-1.184, 4.904, 20.383], [-4.836, -1.449, 20.372], [-3.28, 3.089, 20.306], [-0.657, 2.187, 20.335], [-5.898, 3.995, 20.308], [-2.755, 0.358, 20.32], [-1.704, 7.622, 20.254], [-3.798, 5.824, 20.331]]}, "structure_relaxed_in_r2scan": {"lattice_angstrom": [[-1.573, 8.172, 0.0], [-6.291, -5.448, 0.0], [-0.109, 3.268, 36.705]], "species": ["H", "H", "H", "H", "H", "Pd", "Pd", "Pd", "Pd", "Pd", "Pd", "Pd", "Pd", "Pd", "H", "H", "H", "H", "H", "H", "H", "H", "H", "H", "H", "H", "H", "N", "N", "N", "N", "N", "N", "N", "Ga", "Ga", "Ga", "Ga", "Ga", "Ga", "Ga", "N", "N", "N", "N", "N", "N", "N", "Al", "Al", "Al", "Al", "Al", "Al", "Al", "N", "N", "N", "N", "N", "N", "N", "Ga", "Ga", "Ga", "Ga", "Ga", "Ga", "Ga", "N", "N", "N", "N", "N", "N", "N", "Al", "Al", "Al", "Al", "Al", "Al", "Al", "N", "N", "N", "N", "N", "N", "N", "Ga", "Ga", "Ga", "Ga", "Ga", "Ga", "Ga", "N", "N", "N", "N", "N", "N", "N", "Al", "Al", "Al", "Al", "Al", "Al", "Al", "N", "N", "N", "N", "N", "N", "N", "Ga", "Ga", "Ga", "Ga", "Ga", "Ga", "Ga", "N", "N", "N", "N", "N", "N", "N", "Al", "Al", "Al", "Al", "Al", "Al", "Al", "N", "N", "N", "N", "N", "N", "N", "Ga", "Ga", "Ga", "Ga", "Ga", "Ga", "Ga", "H", "Pd", "Pd", "Pd", "Pd", "Pd", "Pd", "Pd", "Pd", "Pd", "H", "H", "H", "H", "H", "H", "H", "H", "Pd", "Pd", "Pd", "Pd", "Pd", "Pd", "Pd", "Pd", "Pd", "H", "H", "H", "H", "H", "H", "H", "H", "H", "Pd", "Pd", "Pd", "Pd", "Pd", "Pd", "Pd", "Pd", "Pd", "H", "H", "H", "H", "H", "H", "H", "H", "H", "Pd", "Pd", "Pd", "Pd", "Pd", "Pd", "Pd", "Pd", "Pd"], "cartesian_positions_angstrom": [[-1.545, 0.144, -14.709], [-3.218, 5.414, -14.917], [-2.576, 2.722, -14.884], [-6.11, -1.03, -14.983], [-6.748, 1.838, -14.898], [-4.161, -3.217, -13.904], [-5.201, 2.253, -13.871], [-6.765, -2.332, -13.89], [-3.144, 4.032, -13.834], [-4.659, -0.466, -14.01], [-2.08, -1.377, -13.88], [-6.225, -5.044, -13.833], [-7.295, 0.382, -13.935], [-2.587, 1.327, -13.705], [-6.14, 3.525, -13.015], [-1.53, 4.354, -13.068], [-3.731, -1.727, -13.127], [-2.036, 6.972, -13.086], [-4.254, 0.969, -13.051], [-0.941, 1.659, -13.0], [-6.293, 0.01, -11.514], [-4.713, -2.738, -11.505], [-4.716, 2.717, -11.501], [-3.149, 5.455, -11.504], [-3.14, 0.009, -11.491], [-1.571, 2.729, -11.477], [-7.862, 2.741, -11.484], [-6.288, 0.006, -10.479], [-4.722, -2.722, -10.467], [-3.147, 5.453, -10.47], [-4.714, 2.728, -10.463], [-3.142, 0.0, -10.457], [-1.572, 2.732, -10.444], [-1.571, 8.178, -10.447], [-4.719, -0.906, -9.863], [-3.145, 1.818, -9.859], [-4.72, 4.544, -9.866], [-1.571, 4.55, -9.865], [-6.286, 1.819, -9.862], [-1.571, -0.906, -9.857], [-6.29, -3.626, -9.851], [-4.719, -0.906, -7.913], [-3.145, 1.818, -7.908], [-4.717, 4.544, -7.913], [-6.289, 1.817, -7.911], [-1.571, 4.545, -7.913], [-1.573, -0.906, -7.908], [-6.29, -3.629, -7.904], [-3.145, 0.002, -7.311], [-1.573, 2.728, -7.311], [-6.29, 0.003, -7.31], [-4.716, -2.721, -7.31], [-4.717, 2.727, -7.312], [0.001, 0.001, -7.31], [-3.145, 5.45, -7.311], [-4.717, -2.722, -5.43], [-6.29, 0.001, -5.43], [-3.145, 0.001, -5.43], [-4.718, 2.726, -5.43], [0.001, 0.001, -5.43], [-1.572, 2.726, -5.43], [-3.145, 5.449, -5.43], [-6.29, -3.631, -4.749], [-1.572, 4.542, -4.748], [-4.718, -0.906, -4.748], [-6.29, 1.817, -4.748], [-1.572, -0.907, -4.749], [-3.145, 1.817, -4.749], [-4.718, 4.541, -4.748], [-6.291, -3.632, -2.798], [-1.573, 4.54, -2.798], [-4.718, -0.908, -2.798], [-6.291, 1.816, -2.798], [-1.573, -0.908, -2.798], [-3.145, 1.816, -2.798], [-4.718, 4.54, -2.798], [-4.718, -2.724, -2.226], [-6.291, 0.0, -2.226], [-3.145, 0.0, -2.226], [-4.718, 2.724, -2.226], [0.0, 0.0, -2.226], [-1.573, 2.724, -2.226], [-3.145, 5.448, -2.226], [-4.718, -2.724, -0.334], [-6.291, 0.0, -0.334], [-3.145, 0.0, -0.334], [-4.718, 2.724, -0.334], [0.0, 0.0, -0.334], [-1.573, 2.724, -0.334], [-3.145, 5.448, -0.334], [-6.291, -3.632, 0.334], [-1.573, 4.54, 0.334], [-4.718, -0.908, 0.334], [-6.291, 1.816, 0.334], [-1.573, -0.908, 0.334], [-3.145, 1.816, 0.334], [-4.718, 4.54, 0.334], [-6.291, -3.632, 2.3], [-1.573, 4.54, 2.3], [-4.718, -0.908, 2.3], [-6.291, 1.816, 2.3], [-1.573, -0.908, 2.3], [-3.145, 1.816, 2.3], [-4.718, 4.54, 2.3], [-4.718, -2.724, 2.872], [-6.291, 0.0, 2.872], [-3.145, 0.0, 2.872], [-4.718, 2.724, 2.872], [0.0, 0.0, 2.872], [-1.573, 2.724, 2.872], [-3.145, 5.448, 2.872], [-4.718, -2.72, 4.756], [-6.289, 0.002, 4.756], [-3.145, 0.002, 4.755], [-4.718, 2.726, 4.755], [0.001, 0.003, 4.755], [-1.571, 2.726, 4.756], [-3.144, 5.451, 4.755], [-6.29, -3.63, 5.437], [-1.571, 4.542, 5.436], [-4.716, -0.905, 5.438], [-6.291, 1.818, 5.435], [-1.572, -0.904, 5.434], [-3.144, 1.818, 5.434], [-4.718, 4.543, 5.432], [-4.716, 4.545, 7.379], [-6.291, 1.82, 7.386], [-1.572, -0.901, 7.385], [-3.143, 1.821, 7.384], [-6.288, -3.63, 7.391], [-4.714, -0.902, 7.392], [-1.571, 4.545, 7.388], [-6.289, 0.007, 7.98], [-3.148, 5.456, 7.97], [-1.572, 2.728, 7.976], [-4.712, -2.722, 7.979], [0.0, -0.0, 7.978], [-4.716, 2.73, 7.972], [-3.14, 0.009, 7.981], [-6.29, 0.008, 9.868], [-4.717, 2.733, 9.85], [-3.147, 5.461, 9.852], [-1.569, 2.727, 9.863], [-4.708, -2.72, 9.864], [-0.004, -0.001, 9.872], [-3.137, 0.012, 9.873], [-1.591, 4.547, 10.555], [-4.708, -0.896, 10.563], [-6.277, -3.635, 10.56], [-6.286, 1.832, 10.582], [-3.152, 1.834, 10.599], [-4.701, 4.543, 10.612], [-1.576, -0.909, 10.63], [-6.32, -1.65, 12.302], [-3.165, 3.229, 12.792], [-3.735, 5.916, 12.836], [-5.842, 4.128, 12.846], [-1.62, 7.721, 12.85], [-2.652, 0.459, 12.827], [-5.279, 1.318, 12.851], [-1.115, 5.013, 12.982], [-0.56, 2.265, 12.967], [-4.747, -1.346, 13.022], [-4.776, 2.884, 13.41], [-1.618, -0.82, 13.785], [-5.849, -4.434, 14.25], [-2.33, 1.912, 13.831], [-6.848, 1.159, 14.033], [-2.611, 4.622, 14.4], [-4.257, 0.123, 14.369], [-3.78, -2.62, 14.435], [-4.245, 4.361, 15.356], [-2.158, 6.173, 15.378], [-1.11, 0.71, 15.337], [-6.357, 2.538, 15.283], [-3.704, 1.635, 15.269], [-3.21, -1.086, 15.419], [-1.63, 3.45, 15.436], [-5.302, -2.914, 15.432], [-5.816, -0.163, 15.46], [-3.654, 5.875, 16.77], [-5.728, 3.881, 16.534], [-3.263, 3.042, 16.52], [-1.701, 7.67, 16.745], [-5.361, 1.296, 16.854], [-2.553, 0.425, 16.754], [-1.077, 4.955, 16.431], [-4.854, -1.414, 16.398], [-0.617, 2.309, 16.797], [-4.796, 2.773, 17.726], [-6.904, 0.957, 17.856], [-4.275, 0.067, 17.948], [-2.707, 4.606, 17.948], [-6.356, -1.752, 17.929], [-3.746, -2.674, 17.958], [-2.186, 1.87, 17.794], [-5.849, -4.496, 17.811], [-1.663, -0.865, 17.809], [-4.263, 4.211, 19.379], [-6.631, 2.404, 19.039], [-3.784, 1.516, 19.255], [-2.218, 5.926, 19.178], [-5.899, -0.401, 19.474], [-3.483, -1.263, 19.06], [-1.758, 3.389, 19.208], [-5.376, -3.06, 18.971], [-1.17, 0.596, 19.393], [-5.348, 1.182, 20.356], [-1.171, 4.81, 20.416], [-4.797, -1.535, 20.44], [-3.256, 2.982, 20.282], [-0.622, 2.104, 20.296], [-5.876, 3.914, 20.317], [-2.735, 0.268, 20.326], [-1.67, 7.531, 20.274], [-3.77, 5.724, 20.421]]}}, {"contact_face": "(111)", "contact_strains_percent": [-4.3, -4.3], "area_angstrom2": 60.0, "formula": "H46Al28Ga35N63Pd45", "electron_barrier_eV": 2.47, "hole_barrier_eV": 1.72, "interface_energy_J_per_m2": 0.26, "rough_electron_barrier_at_the_opposite_face_eV": -0.09, "k_mesh": [4, 4, 1], "largest_force_eV_per_angstrom": 0.053, "relaxation_settled": true, "thickest_mixed_layer_angstrom": 0.0, "contact_atoms": 91, "contact_atoms_over_3.6_angstrom_from_the_semiconductors": 59, "structure_from_the_learned_potential": {"lattice_angstrom": [[-1.573, 8.172, 0.0], [-6.291, -5.448, 0.0], [0.771, 0.823, 36.855]], "species": ["H", "H", "H", "H", "H", "H", "H", "Pd", "Pd", "Pd", "Pd", "Pd", "Pd", "Pd", "Pd", "Pd", "H", "H", "H", "H", "H", "H", "H", "H", "H", "H", "H", "H", "N", "N", "N", "N", "N", "N", "N", "Ga", "Ga", "Ga", "Ga", "Ga", "Ga", "Ga", "N", "N", "N", "N", "N", "N", "N", "Al", "Al", "Al", "Al", "Al", "Al", "Al", "N", "N", "N", "N", "N", "N", "N", "Ga", "Ga", "Ga", "Ga", "Ga", "Ga", "Ga", "N", "N", "N", "N", "N", "N", "N", "Al", "Al", "Al", "Al", "Al", "Al", "Al", "N", "N", "N", "N", "N", "N", "N", "Ga", "Ga", "Ga", "Ga", "Ga", "Ga", "Ga", "N", "N", "N", "N", "N", "N", "N", "Al", "Al", "Al", "Al", "Al", "Al", "Al", "N", "N", "N", "N", "N", "N", "N", "Ga", "Ga", "Ga", "Ga", "Ga", "Ga", "Ga", "N", "N", "N", "N", "N", "N", "N", "Al", "Al", "Al", "Al", "Al", "Al", "Al", "N", "N", "N", "N", "N", "N", "N", "Ga", "Ga", "Ga", "Ga", "Ga", "Ga", "Ga", "Pd", "Pd", "Pd", "Pd", "Pd", "Pd", "Pd", "Pd", "Pd", "H", "H", "H", "H", "H", "H", "H", "H", "H", "Pd", "Pd", "Pd", "Pd", "Pd", "Pd", "Pd", "Pd", "Pd", "H", "H", "H", "H", "H", "H", "H", "H", "H", "Pd", "Pd", "Pd", "Pd", "Pd", "Pd", "Pd", "Pd", "Pd", "H", "H", "H", "H", "H", "H", "H", "H", "H", "Pd", "Pd", "Pd", "Pd", "Pd", "Pd", "Pd", "Pd", "Pd"], "cartesian_positions_angstrom": [[-7.046, 1.001, -15.6], [-4.957, 2.831, -15.513], [-2.65, 4.696, -15.314], [-4.242, 0.026, -15.263], [-2.268, 2.02, -14.987], [-3.896, -2.614, -14.87], [-5.878, -4.407, -14.972], [-0.686, 2.258, -14.092], [-4.904, -1.336, -14.14], [-2.787, 0.435, -14.033], [-1.775, 7.712, -13.976], [-5.954, 4.069, -13.971], [-3.856, 5.899, -14.02], [-3.298, 3.18, -13.895], [-5.432, 1.356, -13.906], [-1.244, 4.995, -14.014], [-6.449, -1.68, -13.234], [-1.739, -0.77, -13.105], [-3.835, 1.626, -13.118], [-4.388, 4.4, -13.098], [-7.019, 1.069, -13.101], [-4.715, -2.718, -11.534], [-1.587, 2.73, -11.534], [-7.85, 2.728, -11.53], [-3.127, 5.435, -11.526], [-3.16, -0.01, -11.521], [-4.726, 2.718, -11.51], [-6.274, -0.004, -11.51], [-4.718, -2.724, -10.503], [-1.578, 2.722, -10.504], [-3.14, 5.446, -10.496], [0.002, 0.004, -10.496], [-3.151, -0.005, -10.49], [-4.724, 2.722, -10.481], [-6.287, -0.004, -10.481], [-1.572, 4.536, -9.855], [-1.571, -0.908, -9.863], [-6.292, -3.629, -9.861], [-4.717, 4.541, -9.86], [-3.148, 1.813, -9.857], [-6.295, 1.814, -9.85], [-4.718, -0.912, -9.846], [-1.572, 4.538, -7.92], [-6.29, -3.63, -7.925], [-1.572, -0.908, -7.924], [-4.718, 4.541, -7.922], [-3.144, 1.815, -7.92], [-6.291, 1.816, -7.915], [-4.717, -0.91, -7.914], [-3.145, 5.448, -7.306], [-1.573, 2.724, -7.304], [-4.717, 2.724, -7.306], [-0.001, 0.0, -7.305], [-6.291, -0.0, -7.302], [-3.144, -0.001, -7.304], [-4.718, -2.725, -7.303], [-4.72, -2.724, -5.435], [-6.292, 0.0, -5.434], [-3.146, 0.001, -5.435], [-4.719, 2.725, -5.436], [-0.001, 0.001, -5.436], [-1.574, 2.724, -5.436], [-3.147, 5.449, -5.437], [-6.292, -3.631, -4.747], [-1.574, 4.541, -4.748], [-4.719, -0.907, -4.747], [-6.292, 1.817, -4.748], [-1.573, -0.907, -4.747], [-3.146, 1.817, -4.747], [-4.719, 4.541, -4.747], [-6.291, -3.632, -2.798], [-1.573, 4.54, -2.798], [-4.718, -0.908, -2.798], [-6.291, 1.816, -2.798], [-1.573, -0.908, -2.798], [-3.145, 1.816, -2.798], [-4.718, 4.54, -2.798], [-4.718, -2.724, -2.226], [-6.291, 0.0, -2.226], [-3.145, 0.0, -2.226], [-4.718, 2.724, -2.226], [0.0, 0.0, -2.226], [-1.573, 2.724, -2.226], [-3.145, 5.448, -2.226], [-4.718, -2.724, -0.334], [-6.291, 0.0, -0.334], [-3.145, 0.0, -0.334], [-4.718, 2.724, -0.334], [0.0, 0.0, -0.334], [-1.573, 2.724, -0.334], [-3.145, 5.448, -0.334], [-6.291, -3.632, 0.334], [-1.573, 4.54, 0.334], [-4.718, -0.908, 0.334], [-6.291, 1.816, 0.334], [-1.573, -0.908, 0.334], [-3.145, 1.816, 0.334], [-4.718, 4.54, 0.334], [-6.291, -3.632, 2.3], [-1.573, 4.54, 2.3], [-4.718, -0.908, 2.3], [-6.291, 1.816, 2.3], [-1.573, -0.908, 2.3], [-3.145, 1.816, 2.3], [-4.718, 4.54, 2.3], [-4.718, -2.724, 2.872], [-6.291, 0.0, 2.872], [-3.145, 0.0, 2.872], [-4.718, 2.724, 2.872], [0.0, 0.0, 2.872], [-1.573, 2.724, 2.872], [-3.145, 5.448, 2.872], [-4.719, -2.723, 4.768], [-6.292, 0.001, 4.768], [-3.146, 0.001, 4.768], [-4.719, 2.725, 4.768], [-0.001, 0.001, 4.768], [-1.574, 2.725, 4.769], [-3.147, 5.449, 4.768], [-6.291, -3.631, 5.427], [-1.574, 4.542, 5.427], [-4.719, -0.906, 5.427], [-6.291, 1.817, 5.427], [-1.573, -0.907, 5.427], [-3.146, 1.817, 5.427], [-4.719, 4.541, 5.427], [-6.289, 1.817, 7.394], [-1.571, -0.908, 7.396], [-4.718, 4.54, 7.396], [-4.718, -0.906, 7.396], [-3.145, 1.816, 7.396], [-6.289, -3.63, 7.396], [-1.574, 4.542, 7.397], [-1.573, 2.725, 7.957], [-4.717, -2.721, 7.956], [-3.148, 5.448, 7.959], [-3.144, 0.001, 7.956], [-4.718, 2.724, 7.961], [-7.861, 2.725, 7.957], [-6.291, 0.002, 7.958], [-1.574, 2.725, 9.861], [-4.717, 2.72, 9.867], [-7.859, 2.728, 9.862], [-6.298, 0.001, 9.863], [-4.713, -2.72, 9.864], [-3.153, 5.45, 9.868], [-3.146, -0.001, 9.864], [-1.586, 4.543, 10.542], [-3.14, 1.808, 10.552], [-6.284, -3.621, 10.54], [-4.727, 4.529, 10.56], [-4.724, -0.895, 10.55], [-1.56, -0.906, 10.549], [-6.292, 1.815, 10.562], [-5.271, 0.598, 12.811], [-1.611, 6.932, 12.81], [-4.776, -2.15, 12.831], [-5.814, 3.316, 12.831], [-2.665, -0.304, 12.822], [-3.695, 5.115, 12.87], [-0.593, 1.508, 12.944], [-1.095, 4.194, 12.966], [-3.168, 2.417, 12.979], [-3.192, -1.828, 13.631], [-5.712, -0.935, 13.748], [-6.33, 1.796, 13.748], [-4.282, 3.699, 13.806], [-1.149, -0.1, 13.746], [-5.329, -3.699, 13.797], [-3.733, 0.929, 13.85], [-2.07, 5.437, 13.828], [-1.61, 2.727, 14.491], [-4.224, -0.606, 15.323], [-3.164, 6.656, 15.362], [-5.272, 4.823, 15.402], [-6.845, 0.306, 15.385], [-7.364, 3.019, 15.4], [-4.746, 2.117, 15.421], [-6.317, -2.429, 15.449], [-2.123, 1.202, 15.434], [-2.647, 3.924, 15.538], [-0.556, 1.422, 16.4], [-4.635, -2.126, 16.479], [-2.711, -0.408, 16.465], [-1.605, 6.923, 16.375], [-5.849, 3.274, 16.435], [-3.742, 5.21, 16.399], [-0.957, 4.3, 16.526], [-5.27, 0.528, 16.415], [-3.344, 2.427, 16.598], [-6.298, 1.884, 17.861], [-4.194, 3.668, 18.01], [-2.094, 5.508, 17.918], [-5.78, -0.846, 17.814], [-3.663, 0.965, 17.838], [-1.569, 2.77, 18.022], [-5.235, -3.592, 17.892], [-3.146, -1.768, 17.779], [-1.044, 0.05, 17.888], [-7.484, 3.14, 19.039], [-5.228, 4.972, 19.163], [-3.083, 6.645, 19.177], [-6.729, 0.158, 19.201], [-4.768, 2.023, 18.899], [-2.599, 3.998, 18.958], [-6.233, -2.528, 19.158], [-4.159, -0.606, 19.277], [-1.957, 1.221, 19.121], [-5.231, 0.674, 20.249], [-3.13, 2.459, 20.503], [-1.041, 4.304, 20.407], [-4.708, -2.057, 20.24], [-2.602, -0.242, 20.277], [-0.498, 1.556, 20.365], [-5.765, 3.394, 20.461], [-3.661, 5.214, 20.351], [-1.563, 7.021, 20.36]]}, "structure_relaxed_in_r2scan": {"lattice_angstrom": [[-1.573, 8.172, 0.0], [-6.291, -5.448, 0.0], [0.866, 1.308, 36.964]], "species": ["H", "H", "H", "H", "H", "H", "H", "Pd", "Pd", "Pd", "Pd", "Pd", "Pd", "Pd", "Pd", "Pd", "H", "H", "H", "H", "H", "H", "H", "H", "H", "H", "H", "H", "N", "N", "N", "N", "N", "N", "N", "Ga", "Ga", "Ga", "Ga", "Ga", "Ga", "Ga", "N", "N", "N", "N", "N", "N", "N", "Al", "Al", "Al", "Al", "Al", "Al", "Al", "N", "N", "N", "N", "N", "N", "N", "Ga", "Ga", "Ga", "Ga", "Ga", "Ga", "Ga", "N", "N", "N", "N", "N", "N", "N", "Al", "Al", "Al", "Al", "Al", "Al", "Al", "N", "N", "N", "N", "N", "N", "N", "Ga", "Ga", "Ga", "Ga", "Ga", "Ga", "Ga", "N", "N", "N", "N", "N", "N", "N", "Al", "Al", "Al", "Al", "Al", "Al", "Al", "N", "N", "N", "N", "N", "N", "N", "Ga", "Ga", "Ga", "Ga", "Ga", "Ga", "Ga", "N", "N", "N", "N", "N", "N", "N", "Al", "Al", "Al", "Al", "Al", "Al", "Al", "N", "N", "N", "N", "N", "N", "N", "Ga", "Ga", "Ga", "Ga", "Ga", "Ga", "Ga", "Pd", "Pd", "Pd", "Pd", "Pd", "Pd", "Pd", "Pd", "Pd", "H", "H", "H", "H", "H", "H", "H", "H", "H", "Pd", "Pd", "Pd", "Pd", "Pd", "Pd", "Pd", "Pd", "Pd", "H", "H", "H", "H", "H", "H", "H", "H", "H", "Pd", "Pd", "Pd", "Pd", "Pd", "Pd", "Pd", "Pd", "Pd", "H", "H", "H", "H", "H", "H", "H", "H", "H", "Pd", "Pd", "Pd", "Pd", "Pd", "Pd", "Pd", "Pd", "Pd"], "cartesian_positions_angstrom": [[-7.156, 0.743, -15.685], [-4.944, 2.837, -15.348], [-2.726, 4.498, -15.022], [-4.487, -0.202, -15.639], [-2.1, 1.954, -15.097], [-3.912, -2.615, -14.866], [-5.93, -4.388, -14.804], [-0.658, 2.311, -13.842], [-4.861, -1.244, -14.252], [-2.768, 0.465, -13.572], [-1.723, 7.782, -13.609], [-5.887, 4.134, -13.848], [-3.786, 5.984, -14.228], [-3.269, 3.213, -13.848], [-5.392, 1.391, -13.506], [-1.144, 5.091, -14.229], [-6.422, -1.577, -13.29], [-1.764, -0.896, -13.013], [-3.763, 1.754, -12.861], [-4.28, 4.577, -13.168], [-7.058, 0.957, -13.028], [-4.726, -2.729, -11.514], [-1.577, 2.708, -11.507], [-7.865, 2.72, -11.488], [-3.15, 5.469, -11.502], [-3.132, 0.026, -11.48], [-4.741, 2.711, -11.465], [-6.265, 0.037, -11.48], [-4.72, -2.716, -10.479], [-1.576, 2.726, -10.47], [-3.145, 5.457, -10.472], [0.002, 0.007, -10.438], [-3.148, 0.001, -10.43], [-4.723, 2.736, -10.429], [-6.29, 0.002, -10.448], [-1.576, 4.542, -9.868], [-1.571, -0.9, -9.851], [-6.292, -3.624, -9.862], [-4.721, 4.553, -9.861], [-3.147, 1.82, -9.852], [-6.293, 1.82, -9.846], [-4.72, -0.906, -9.853], [-1.576, 4.543, -7.912], [-6.291, -3.625, -7.908], [-1.573, -0.906, -7.9], [-4.72, 4.549, -7.908], [-3.144, 1.822, -7.9], [-6.291, 1.818, -7.895], [-4.722, -0.907, -7.902], [-3.146, 5.452, -7.308], [-1.573, 2.729, -7.309], [-4.718, 2.73, -7.309], [-0.0, 0.004, -7.309], [-6.294, 0.002, -7.308], [-3.147, 0.003, -7.309], [-4.72, -2.72, -7.307], [-4.718, -2.722, -5.426], [-6.292, 0.001, -5.426], [-3.146, 0.002, -5.426], [-4.719, 2.728, -5.427], [-0.001, 0.003, -5.427], [-1.572, 2.727, -5.428], [-3.145, 5.449, -5.426], [-6.292, -3.63, -4.749], [-1.573, 4.542, -4.748], [-4.719, -0.906, -4.749], [-6.292, 1.818, -4.75], [-1.573, -0.906, -4.75], [-3.146, 1.819, -4.75], [-4.718, 4.542, -4.748], [-6.291, -3.632, -2.798], [-1.573, 4.54, -2.798], [-4.718, -0.908, -2.798], [-6.291, 1.816, -2.798], [-1.573, -0.908, -2.798], [-3.145, 1.816, -2.798], [-4.718, 4.54, -2.798], [-4.718, -2.724, -2.226], [-6.291, 0.0, -2.226], [-3.145, 0.0, -2.226], [-4.718, 2.724, -2.226], [0.0, 0.0, -2.226], [-1.573, 2.724, -2.226], [-3.145, 5.448, -2.226], [-4.718, -2.724, -0.334], [-6.291, 0.0, -0.334], [-3.145, 0.0, -0.334], [-4.718, 2.724, -0.334], [0.0, 0.0, -0.334], [-1.573, 2.724, -0.334], [-3.145, 5.448, -0.334], [-6.291, -3.632, 0.334], [-1.573, 4.54, 0.334], [-4.718, -0.908, 0.334], [-6.291, 1.816, 0.334], [-1.573, -0.908, 0.334], [-3.145, 1.816, 0.334], [-4.718, 4.54, 0.334], [-6.291, -3.632, 2.3], [-1.573, 4.54, 2.3], [-4.718, -0.908, 2.3], [-6.291, 1.816, 2.3], [-1.573, -0.908, 2.3], [-3.145, 1.816, 2.3], [-4.718, 4.54, 2.3], [-4.718, -2.724, 2.872], [-6.291, 0.0, 2.872], [-3.145, 0.0, 2.872], [-4.718, 2.724, 2.872], [0.0, 0.0, 2.872], [-1.573, 2.724, 2.872], [-3.145, 5.448, 2.872], [-4.71, -2.73, 4.751], [-6.284, -0.008, 4.75], [-3.139, -0.008, 4.753], [-4.71, 2.719, 4.753], [0.005, -0.007, 4.753], [-1.565, 2.719, 4.754], [-3.139, 5.441, 4.749], [-6.28, -3.638, 5.429], [-1.567, 4.537, 5.431], [-4.713, -0.916, 5.431], [-6.283, 1.806, 5.425], [-1.566, -0.92, 5.431], [-3.137, 1.808, 5.427], [-4.71, 4.536, 5.43], [-6.275, 1.795, 7.368], [-1.559, -0.934, 7.378], [-4.703, 4.528, 7.376], [-4.705, -0.923, 7.378], [-3.127, 1.798, 7.375], [-6.268, -3.646, 7.376], [-1.559, 4.531, 7.376], [-1.551, 2.716, 7.952], [-4.694, -2.735, 7.977], [-3.132, 5.421, 7.991], [-3.128, -0.025, 7.957], [-4.707, 2.711, 7.952], [-7.846, 2.702, 7.948], [-6.275, -0.017, 7.976], [-1.535, 2.717, 9.827], [-4.697, 2.694, 9.822], [-7.836, 2.694, 9.823], [-6.273, -0.033, 9.864], [-4.676, -2.735, 9.866], [-3.131, 5.396, 9.886], [-3.114, -0.04, 9.842], [-1.55, 4.511, 10.622], [-3.106, 1.787, 10.479], [-6.252, -3.652, 10.516], [-4.711, 4.484, 10.642], [-4.687, -0.92, 10.608], [-1.525, -0.95, 10.557], [-6.268, 1.792, 10.569], [-5.419, 0.449, 12.782], [-1.729, 6.807, 12.781], [-4.904, -2.282, 12.932], [-5.881, 3.198, 12.708], [-2.784, -0.443, 12.767], [-3.832, 4.984, 13.101], [-0.707, 1.414, 12.82], [-1.22, 4.083, 13.1], [-3.26, 2.355, 12.833], [-3.339, -1.869, 13.735], [-5.782, -1.031, 13.862], [-6.36, 1.755, 13.992], [-4.359, 3.603, 14.167], [-1.242, -0.146, 13.714], [-5.436, -3.867, 13.676], [-3.837, 0.864, 13.519], [-2.217, 5.417, 13.957], [-1.593, 2.741, 14.695], [-4.303, -0.72, 15.369], [-3.242, 6.566, 15.392], [-5.354, 4.741, 15.767], [-6.914, 0.225, 15.416], [-7.418, 2.982, 15.128], [-4.814, 2.078, 15.128], [-6.396, -2.524, 15.767], [-2.19, 1.124, 15.16], [-2.734, 3.819, 15.74], [-0.598, 1.298, 16.35], [-4.735, -2.162, 16.767], [-2.714, -0.378, 16.482], [-1.639, 6.833, 16.678], [-5.944, 3.172, 16.34], [-3.753, 5.226, 16.556], [-1.1, 4.329, 16.615], [-5.306, 0.476, 16.431], [-3.308, 2.221, 16.346], [-6.281, 1.96, 17.588], [-4.216, 3.69, 18.435], [-2.103, 5.509, 17.966], [-5.777, -0.83, 17.995], [-3.657, 1.036, 17.58], [-1.608, 2.728, 18.402], [-5.262, -3.576, 18.417], [-3.149, -1.74, 17.969], [-1.042, 0.124, 17.608], [-7.396, 2.986, 18.792], [-5.213, 5.118, 19.21], [-3.151, 6.933, 19.164], [-6.693, 0.369, 19.245], [-4.726, 2.049, 18.701], [-2.57, 4.12, 19.164], [-6.274, -2.188, 19.124], [-4.222, -0.482, 19.395], [-1.837, 1.688, 19.789], [-5.131, 1.016, 20.125], [-3.056, 2.732, 20.975], [-0.936, 4.604, 20.574], [-4.608, -1.774, 20.561], [-2.51, 0.083, 20.129], [-0.436, 1.809, 20.971], [-5.681, 3.662, 20.942], [-3.552, 5.519, 20.536], [-1.471, 7.37, 20.16]]}}], "run_times": ["structure search with the learned potential PET-MAD, 8 runs (94 to 217 atoms): 525 to 1,651 s each on 16 vCPUs (AMD EPYC).", "r²SCAN relaxation in our DFT code, 2 runs (216 to 217 atoms): 950 to 1,236 s each on 16 vCPUs (Intel Xeon).", "r²SCAN single point in our DFT code (216 atoms): 1,645 s on 16 vCPUs (Intel Xeon).", "r²SCAN single point in our DFT code (217 atoms): 558 s on 16 vCPUs (Intel Xeon)."]}